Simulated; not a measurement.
{"formula": "CsNaMoO4·2H2O", "space_group": "P2_12_12_1", "property": "surface energy and band edges", "of": {"face": "(0 0 1)", "termination": "Na, with O at 0.62 Å beneath it as cut"}, "method": {"name": "r²SCAN on a slab, with HSE06 for the band edges that are marked so", "program": "dft", "known_error": "In our tests on ten faces, ionisation energies were on average 0.4 eV off in HSE06 and 0.8 in r²SCAN, and up to 1.1 and 1.7 too low (MgO), and seven faces' affinities 0.3 and 0.4 eV off on average, and up to 0.9 and 1.2; the surface energy is untested."}, "notes": ["The cut parts a slightly buckled plane of atoms, and a face that ends in the whole plane can have very different values.", "The cut breaks 11.0 Na–O (2.40 to 2.49 Å) and 7.3 Cs–O (3.13 to 3.17 Å) bonds per nm², for the two new faces together.", "The slab is bare and stoichiometric. A learned potential (PET-OMat) chose its cut and starting positions, from which r²SCAN relaxed it, with its middle held. A reconstruction may have been missed.", "The remaining notes are on the crystal's structure and ground state.", "In a wide-gap oxide of Ti, V, Nb, Ta, Mo or W, the gap in r²SCAN is typically 0 to 15% below the measured edge of absorption, by our tests."], "structure": {"cell": {"a": 6.356, "b": 8.594, "c": 13.627}, "sites": [["Cs", "4a", 0.0659, 0.1442, 0.1406], ["Na", "4a", 0.1318, 0.2405, 0.4934], ["Mo", "4a", 0.0604, 0.089, 0.8608], ["O", "4a", 0.0395, 0.2675, 0.9246], ["O", "4a", 0.1001, 0.9396, 0.9478], ["O", "4a", 0.1209, 0.578, 0.9121], ["O", "4a", 0.1303, 0.707, 0.1288], ["O", "4a", 0.1766, 0.5569, 0.7056], ["O", "4a", 0.2262, 0.9004, 0.2782], ["H", "4a", 0.1332, 0.5848, 0.8407], ["H", "4a", 0.0909, 0.4671, 0.9228], ["H", "4a", 0.1709, 0.7801, 0.181], ["H", "4a", 0.1825, 0.6065, 0.1527]], "relaxed_in": "r²SCAN", "starting_structure": "a measured one from the Crystallography Open Database", "slab": {"atoms": 104, "thickness_A": 27.3, "surface_cell": {"a": 6.36, "b": 8.59, "gamma": 90.0}}}, "values": {"surface_energy_J_per_m2": 0.32, "ionisation_energy_eV": 6.54, "electron_affinity_eV": 1.43, "ionisation_energy_hse06_eV": 7.3, "electron_affinity_hse06_eV": 1.09, "gap_at_face_eV": 5.11, "tensile_surface_stress_averaged_over_directions_N_per_m": -0.5, "outer_atoms_move_out_from_slab_middle_A": {"Na": -0.47}}, "ground_state": {"method": "r²SCAN", "program": "dft", "energy_above_hull_meV_per_atom": 0, "magnetic_order": "none"}, "notes_on_the_results": {"notes": ["Another cut of this face gives 0.26 J/m²."]}, "run_times": {"this_property": ["The learned potential PET-OMat, first guess at the structure, which DFT may not use (52 atoms): 14 s on 4 vCPUs (AMD EPYC).", "The learned potential PET-OMat, screening and relaxations of candidate slabs, 4 runs: from 4.4 min (at most 128 atoms, 1 face) to 19 min (at most 200 atoms, 6 faces) on 16 vCPUs (AMD EPYC), summing to 44 min.", "r²SCAN relaxation in a fixed cell, 8 runs (cell with vacuum): from 27 s (52 atoms, 6 k-points, 7 steps) to 4.3 min (156 atoms, 6 k-points, 7 steps) on 16 vCPUs, summing to 13 min.", "r²SCAN single point, 13 runs: from 10 s (52 atoms, 24 k-points) to 2.5 min (156 atoms, 8 k-points, cell with vacuum) on 16 vCPUs, summing to 10 min.", "r²SCAN single point, 2 runs (52 atoms, 4 k-points, cell with vacuum): 47 s each on 4 vCPUs (Intel Xeon).", "r²SCAN single point with band energies, 5 runs: from 8 s (52 atoms, 18 k-points, bands at 1 k-point) to 3.5 min (104 atoms, 12 k-points, bands at 16 k-points, cell with vacuum) on 16 vCPUs, summing to 9.1 min.", "r²SCAN single point with band energies (52 atoms, 8 k-points, bands at 1 k-point): 26 s on 4 vCPUs (Intel Xeon).", "HSE06 single point with band energies (52 atoms, 8 k-points, bands at 3 k-points): 39 s on 32 vCPUs (Intel Xeon).", "HSE06 single point, 4 runs (cell with vacuum): from 26 s (52 atoms, 4 k-points) to 70 s (104 atoms, 2 k-points) on 16 vCPUs (AMD EPYC), summing to 2.9 min.", "Together these used 22 vCPU-hours.", "These runs were for 4 cuts of its faces together."]}}